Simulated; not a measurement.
{"formula": "Hf2NiGe2", "space_group": "C2/m", "property": "Bader charges", "method": {"name": "r²SCAN, with Bader's analysis of the density", "program": "our DFT code", "known_error": "In our tests on over 100 crystals, our DFT code's and VASP's mean charges of an element differed by 0.01 e in the median, and by about 0.3 e at most, in perchlorates, where our DFT code's match a calculation with all the electrons."}, "notes": ["Sites are numbered by element in the order of the structure's list, and are given only where an element's atoms differ by 0.05 e or more.", "A Bader charge is not an oxidation state: in a salt it's usually smaller, and in an alloy it also counts how the atoms share the space.", "Our own script averages the atoms' charges, and gives any maximum of the density on a bond between two like atoms of a non-metal or metalloid to those atoms.", "Electrons between the atoms, as in an electride, count as an atom's unless the density has a maximum there.", "The values leave out spin–orbit coupling."], "values": {"mean_charges_e": {"Hf": 1.48, "Ni": -0.75, "Ge": -1.1}, "charges_of_unlike_sites_e": {"Hf1": 1.53, "Hf2": 1.42, "Ge1": -0.76, "Ge2": -1.44}, "mean_basin_volumes_Å3": {"Hf": 14.7, "Ni": 14.1, "Ge": 19.0}}, "structure": {"cell": {"a": 9.787, "b": 3.917, "c": 9.6, "beta": 117.41}, "sites": [["Hf", "4i", 0.0035, 0, 0.1744], ["Hf", "4i", 0.1865, 0, 0.606], ["Ni", "4i", 0.2844, 0, 0.1585], ["Ge", "4i", 0.349, 0, 0.9387], ["Ge", "4i", 0.471, 0, 0.6186]], "relaxed_in": "r²SCAN", "starting_structure": "a calculated one from the Alexandria database"}, "ground_state": {"method": "r²SCAN", "program": "our DFT code", "energy_above_hull_meV_per_atom": 24, "magnetic_order": "none"}, "run_times": {"this_property": ["Our DFT code, r²SCAN single point with Bader charges (10 atoms, 540 k-points): 22 s on 16 vCPUs (AMD EPYC)."]}}